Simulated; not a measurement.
{"formula": "BaMgCo2F8", "space_group": "P-1", "property": "phonon spectrum", "method": {"name": "harmonic phonons by finite displacements in r²SCAN+U", "program": "Our DFT code for the forces and phonopy 4.13 for the interpolation, with our own scripts for the force constants and sums", "known_error": "In our tests of r²SCAN, 11 of 136 crystals with a measured structure had an imaginary mode, and in 7 crystals whose lowest mode was at 20i to 73i cm⁻¹, VASP's lay within 9 cm⁻¹ of it."}, "notes": ["The force constants are from frozen waves at 8 distinct wavevectors, on a superlattice that is at least 8 Å across.", "The LO–TO splitting is from Born charges and ε∞ found by perturbation theory in our DFT code with PBEsol+U, on the crystal as relaxed in PBEsol+U, with a U of 3.32 eV on Co, so the longitudinal modes and the highest frequency are less sure than the rest.", "The optical frequencies at Γ are without the shift of the longitudinal modes.", "The zone's boundary is listed only where a wave doubles the cell.", "The dispersion's lines are in the reciprocal axes of the conventional cell, and run from Γ up to the wave that doubles the primitive cell. A point with * is interpolated, which is least sure for the lowest branches, and can make a real mode imaginary. At ζ = 0 the longitudinal modes have their shift for that direction. On a superlattice under 10 Å across, a low mode with * can be off by half or more, as one was in our test of HfVGe.", "A negative frequency is an imaginary one.", "Wavevectors q are in the reciprocal axes of the conventional cell.", "The remaining notes are on the crystal's structure and ground state.", "In our tests on five chlorides and bromides, the gap in r²SCAN with a U was up to 1.5 eV too narrow. We have tested no fluoride, whose gap may be several eV too narrow.", "r²SCAN+U can choose the wrong magnetic order, or give one to a crystal that really has none."], "caution": "Some of these results are doubtful; see the notes after them.", "values": {"has_imaginary_modes": true, "most_imaginary_frequency_cm-1": -19, "most_imaginary_at": "q = (1/2, 1/2, 1/2)", "highest_frequency_cm-1": 551, "optical_frequencies_at_gamma_cm-1": [65, 87, 101, 114, 117, 130, 145, 149, 161, 178, 187, 200, 205, 217, 233, 253, 263, 269, 284, 290, 308, 331, 341, 357, 360, 372, 390, 418, 419, 441, 475, 491, 501], "highest_longitudinal_frequency_at_gamma_cm-1": 551, "frequencies_at_zone_boundary_cm-1": {"q = (1/2, 1/2, 1/2)": [-19, 70, 78, 93, 96, 100, 107, 132, 145, 147, 155, 162, 172, 190, 194, 195, 207, 212, 230, 263, 272, 298, 306, 315, 327, 359, 369, 382, 398, 407, 421, 432, 436, 448, 494, 497], "q = (1/2, 1/2, 0)": [33, 56, 68, 75, 85, 109, 121, 135, 142, 146, 158, 170, 175, 178, 192, 204, 208, 210, 233, 244, 277, 296, 309, 327, 332, 358, 364, 378, 395, 404, 430, 436, 438, 440, 490, 498], "q = (1/2, 0, 0)": [34, 51, 68, 86, 107, 110, 112, 114, 150, 150, 159, 165, 173, 191, 195, 206, 221, 234, 256, 259, 272, 278, 297, 299, 310, 326, 344, 385, 387, 416, 429, 439, 466, 474, 502, 504], "q = (0, 0, 1/2)": [40, 43, 56, 59, 80, 86, 110, 118, 139, 147, 162, 165, 165, 194, 205, 212, 219, 233, 258, 260, 272, 278, 293, 305, 328, 344, 358, 364, 378, 394, 418, 443, 478, 480, 493, 539], "q = (1/2, 0, 1/2)": [42, 52, 66, 88, 88, 96, 132, 135, 147, 150, 157, 171, 173, 175, 197, 205, 222, 238, 252, 263, 269, 287, 293, 298, 302, 310, 347, 383, 386, 430, 430, 440, 455, 480, 497, 510], "q = (0, 1/2, 1/2)": [46, 57, 86, 96, 99, 101, 115, 116, 139, 147, 157, 157, 179, 193, 210, 210, 229, 240, 242, 248, 255, 277, 292, 298, 327, 336, 340, 363, 365, 409, 422, 445, 463, 490, 510, 522], "q = (0, 1/2, 0)": [50, 66, 77, 81, 96, 101, 101, 138, 142, 144, 155, 167, 168, 197, 204, 206, 230, 234, 240, 254, 265, 270, 286, 302, 326, 338, 348, 367, 368, 415, 418, 432, 463, 473, 522, 530]}, "dispersion_cm-1": {"(ζ, 0, 0)": {"ζ = 0": [0, 0, 0, 66, 90, 101, 114, 118, 130, 145, 161, 170, 178, 188, 204, 205, 221, 251, 253, 263, 284, 284, 291, 308, 331, 342, 357, 372, 390, 399, 419, 425, 475, 491, 494, 505], "ζ = 1/4*": [37, 54, 60, 79, 87, 88, 114, 122, 127, 153, 162, 175, 179, 187, 203, 206, 214, 237, 254, 263, 270, 282, 301, 311, 325, 330, 343, 373, 382, 415, 420, 453, 455, 484, 496, 508], "ζ = 1/2": [34, 51, 68, 86, 107, 110, 112, 114, 150, 150, 159, 165, 173, 191, 195, 206, 221, 234, 256, 259, 272, 278, 297, 299, 310, 326, 344, 385, 387, 416, 429, 439, 466, 474, 502, 504]}, "(0, ζ, 0)": {"ζ = 0": [0, 0, 0, 65, 94, 101, 114, 120, 134, 145, 150, 161, 178, 187, 205, 210, 228, 250, 253, 263, 269, 284, 300, 308, 331, 347, 357, 361, 373, 392, 419, 420, 475, 490, 491, 540], "ζ = 1/4*": [40, 44, 65, 76, 93, 104, 110, 119, 136, 143, 151, 158, 179, 188, 202, 215, 226, 241, 255, 260, 267, 275, 296, 312, 322, 337, 353, 365, 372, 390, 422, 442, 464, 480, 505, 538], "ζ = 1/2": [50, 66, 77, 81, 96, 101, 101, 138, 142, 144, 155, 167, 168, 197, 204, 206, 230, 234, 240, 254, 265, 270, 286, 302, 326, 338, 348, 367, 368, 415, 418, 432, 463, 473, 522, 530]}, "(0, 0, ζ)": {"ζ = 0": [0, 0, 0, 66, 87, 101, 114, 119, 139, 145, 155, 161, 178, 187, 202, 205, 224, 240, 253, 263, 273, 284, 292, 308, 331, 344, 357, 363, 373, 396, 419, 440, 475, 484, 491, 535], "ζ = 1/4*": [22, 30, 48, 59, 81, 92, 113, 126, 131, 149, 155, 162, 175, 190, 204, 211, 218, 237, 255, 262, 272, 281, 293, 306, 329, 344, 358, 364, 375, 395, 418, 442, 475, 483, 492, 537], "ζ = 1/2": [40, 43, 56, 59, 80, 86, 110, 118, 139, 147, 162, 165, 165, 194, 205, 212, 219, 233, 258, 260, 272, 278, 293, 305, 328, 344, 358, 364, 378, 394, 418, 443, 478, 480, 493, 539]}}, "density_of_states": {"bin_width_cm-1": 40, "percent_of_modes": [2, 7, 10, 11, 10, 10, 9, 8, 7, 6, 7, 6, 6, 1], "percent_imaginary": "<0.1"}, "mean_frequency_cm-1": null, "zero_point_energy_meV_per_atom": null, "vibrational_entropy_J_per_K_mol_atoms": null, "isochoric_heat_capacity_J_per_K_mol_atoms": null}, "structure": {"cell": {"a": 4.489, "b": 4.93, "c": 7.709, "alpha": 94.31, "beta": 92.99, "gamma": 92.76}, "sites": [["Ba", "1a", 0, 0, 0], ["Mg", "1b", 0, 0, 0.5], ["Co", "2i", 0.4831, 0.5291, 0.6932], ["F", "2i", 0.1448, 0.2294, 0.3194], ["F", "2i", 0.1842, 0.2306, 0.7111], ["F", "2i", 0.3318, 0.7314, 0.4873], ["F", "2i", 0.4512, 0.727, 0.9184]], "relaxed_in": "r²SCAN+U (U = 2.3 eV on Co)", "starting_structure": "a calculated one from the Alexandria database"}, "ground_state": {"method": "r²SCAN+U", "program": "our DFT code", "energy_above_hull_meV_per_atom": 106, "magnetic_order": "antiferromagnetic"}, "notes_on_the_results": {"notes": ["There are imaginary modes at 1 of the 8 wavevectors that were calculated. The lowest calculated mode is 19i cm⁻¹ at q = (1/2, 1/2, 1/2). It has 53% of its kinetic energy on Co and 39% on F. So the crystal would probably distort at 0 K, unless zero-point motion prevents it. Heat can make such a structure stable, which harmonic phonons can't show.", "The sums over the modes don't count as values, since they need every mode to be real. With every imaginary mode taken as a real one of the same size, the sums over the zone give a mean frequency of 254 cm⁻¹, a zero-point energy of 47.3 meV per atom, and at 298 K an entropy of 26.3 and a heat capacity of 21.5 J/(K·mol of atoms).", "The forces are those of its calculated antiferromagnetic order at 0 K."]}, "run_times": {"this_property": ["Our DFT code, r²SCAN+U single point, 178 runs (spin-polarised): from 17 s (24 atoms, 32 k-points) to 4.2 min (48 atoms, 16 k-points) on 16 vCPUs, summing to 2.9 h.", "Our DFT code, PBEsol+U single point, 3 runs (24 atoms, spin-polarised): from 10 s (36 k-points) to 46 s (128 k-points) on 16 vCPUs (Intel Xeon), summing to 78 s.", "Our DFT code, PBEsol+U single point, 2 runs (24 atoms, 16 k-points, spin-polarised, light settings): 17 s each on 4 vCPUs (Intel Xeon).", "Our DFT code, PBEsol+U search for the lowest filling of the orbitals, 2 runs (24 atoms, 12 k-points, spin-polarised, light settings): 20 to 72 s each on 4 vCPUs (Intel Xeon).", "Our DFT code, PBEsol+U relaxation (24 atoms, 36 k-points, spin-polarised, 6 steps): 28 s on 16 vCPUs (Intel Xeon).", "Our DFT code, PBEsol+U single point with band energies, 2 runs (24 atoms, 128 k-points, spin-polarised): 29 s (bands at 15 k-points) and 64 s (bands at 136 k-points) on 16 vCPUs (Intel Xeon).", "Our DFT code, PBEsol+U DFPT permittivity and Born charges with their ground state (24 atoms, 36 k-points, spin-polarised): 8.5 min on 16 vCPUs (Intel Xeon).", "phonopy, phonon spectrum and thermal properties from given force constants (12 atoms): 16 s on 4 vCPUs (Intel Xeon).", "phonopy, phonon density of states from given force constants (12 atoms): 6 s on 4 vCPUs (Intel Xeon).", "phonopy, phonon dispersion from given force constants (12 atoms): 1 s on 4 vCPUs (Intel Xeon).", "Together these used 49 vCPU-hours."]}}